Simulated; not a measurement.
{"series": "P on O's site in monoclinic HfO2, at each charge, as a scatterer of heat", "what_changes": "the charge", "about": "These values are gathered from the members' own records, and the series may have further members that aren't given here. A pair of members is compared in the methods that have both. The methods disagree on it if two put it in opposite orders, each by more than any stated margin, and it's otherwise too close to tell if one is within that margin. Signs are counted likewise. A percentage is null where the mean size is within the margin. Agreement between methods doesn't show that they're right.", "quantities": [{"quantity": "the thermal resistivity that 1e20 defects per cm³ add at 300 K, in m K/kW", "methods_and_checks": ["Each value is from VASP's force constants in that method, our T-matrix for one defect, and phono3py's Boltzmann equation, with our own sum over the three lowest branches. HSE06 and PBEsol take part of their force constants from r²SCAN, so the three aren't independent. Scattering by free carriers is left out, and for dopants that give them the measured added resistivity is typically four times r²SCAN's. For other impurities r²SCAN's is typically off by a factor of 1.6, either way. Both missed our pass mark of 1.5. Defects nearly always lower the conductivity, so the tally of signs says little here."], "members": [{"member": "a charge of +5", "note": "It's at 4e (0.4295, 0.1655, 0.6568). In r²SCAN the guest has moved 1.3 Å off the site of the O that it replaces, so it isn't a plain substitution, and is more like an interstitial beside a vacancy.", "r²SCAN": 37.2, "HSE06": 38.1, "PBEsol": 38.5}, {"member": "a charge of +1", "note": "It's at 4e (0.4295, 0.1655, 0.6568). In r²SCAN the guest has moved 1.3 Å off the site of the O that it replaces, so it isn't a plain substitution, and is more like an interstitial beside a vacancy.", "r²SCAN": 22.0, "HSE06": 21.8, "PBEsol": 24.1}, {"member": "a charge of −1", "note": "It's at 4e (0.4295, 0.1655, 0.6568). In r²SCAN the guest has moved 0.8 Å off the site of the O that it replaces, so it isn't a plain substitution.", "r²SCAN": 21.9, "HSE06": 22.5, "PBEsol": 21.9}], "agreement": {"all methods": {"on_each_member's_sign": {"agree": 3, "disagree": 0}, "on_each_pair's_order": {"agree": 2, "disagree": 1}}, "HSE06 against r²SCAN": {"on_each_member's_sign": {"agree": 3, "disagree": 0}, "on_each_pair's_order": {"agree": 2, "disagree": 1}, "mean_difference": 0.433, "mean_absolute_difference_as_percent_of_the_mean_size": 2.1, "mean_absolute_difference_in_changes_between_members_as_percent_of_their_mean_size": 7.2}, "PBEsol against r²SCAN": {"on_each_member's_sign": {"agree": 3, "disagree": 0}, "on_each_pair's_order": {"agree": 3, "disagree": 0}, "mean_difference": 1.13, "mean_absolute_difference_as_percent_of_the_mean_size": 4.2, "mean_absolute_difference_in_changes_between_members_as_percent_of_their_mean_size": 13.7}}}, {"quantity": "the fall in the conductivity, as a mean over directions, at 300 K with 1e20 defects per cm³, in per cent", "methods_and_checks": ["Each value is from VASP's force constants in that method, our T-matrix for one defect, and phono3py's Boltzmann equation, with our own sum over the three lowest branches. HSE06 and PBEsol take part of their force constants from r²SCAN, so the three aren't independent. Scattering by free carriers is left out, and for dopants that give them the measured added resistivity is typically four times r²SCAN's. For other impurities r²SCAN's is typically off by a factor of 1.6, either way. Both missed our pass mark of 1.5. Defects nearly always lower the conductivity, so the tally of signs says little here."], "members": [{"member": "a charge of +5", "note": "It's at 4e (0.4295, 0.1655, 0.6568). In r²SCAN the guest has moved 1.3 Å off the site of the O that it replaces, so it isn't a plain substitution, and is more like an interstitial beside a vacancy.", "r²SCAN": 32.7, "HSE06": 33.2, "PBEsol": 33.7}, {"member": "a charge of +1", "note": "It's at 4e (0.4295, 0.1655, 0.6568). In r²SCAN the guest has moved 1.3 Å off the site of the O that it replaces, so it isn't a plain substitution, and is more like an interstitial beside a vacancy.", "r²SCAN": 22.4, "HSE06": 22.1, "PBEsol": 24.2}, {"member": "a charge of −1", "note": "It's at 4e (0.4295, 0.1655, 0.6568). In r²SCAN the guest has moved 0.8 Å off the site of the O that it replaces, so it isn't a plain substitution.", "r²SCAN": 22.2, "HSE06": 22.7, "PBEsol": 22.5}], "agreement": {"margin": 1.0, "all methods": {"on_each_member's_sign": {"agree": 3, "disagree": 0}, "on_each_pair's_order": {"agree": 2, "disagree": 0, "too_close_to_tell": 1}}, "HSE06 against r²SCAN": {"on_each_member's_sign": {"agree": 3, "disagree": 0}, "on_each_pair's_order": {"agree": 2, "disagree": 0, "too_close_to_tell": 1}, "mean_difference": 0.233, "mean_absolute_difference_as_percent_of_the_mean_size": 1.7, "mean_absolute_difference_in_changes_between_members_as_percent_of_their_mean_size": 7.6}, "PBEsol against r²SCAN": {"on_each_member's_sign": {"agree": 3, "disagree": 0}, "on_each_pair's_order": {"agree": 2, "disagree": 0, "too_close_to_tell": 1}, "mean_difference": 1.03, "mean_absolute_difference_as_percent_of_the_mean_size": 4.0, "mean_absolute_difference_in_changes_between_members_as_percent_of_their_mean_size": 14.3}}}, {"quantity": "the guest's mean stiffness against being moved alone, as a change in per cent from that of the atom that it replaces", "methods_and_checks": ["Each value is from VASP's force constants in that method, our T-matrix for one defect, and phono3py's Boltzmann equation, with our own sum over the three lowest branches. HSE06 and PBEsol take part of their force constants from r²SCAN, so the three aren't independent. Scattering by free carriers is left out, and for dopants that give them the measured added resistivity is typically four times r²SCAN's. For other impurities r²SCAN's is typically off by a factor of 1.6, either way. Both missed our pass mark of 1.5."], "members": [{"member": "a charge of +5", "note": "It's at 4e (0.4295, 0.1655, 0.6568). In r²SCAN the guest has moved 1.3 Å off the site of the O that it replaces, so it isn't a plain substitution, and is more like an interstitial beside a vacancy.", "r²SCAN": 163.0, "HSE06": 171.0, "PBEsol": 150.0}, {"member": "a charge of +1", "note": "It's at 4e (0.4295, 0.1655, 0.6568). In r²SCAN the guest has moved 1.3 Å off the site of the O that it replaces, so it isn't a plain substitution, and is more like an interstitial beside a vacancy.", "r²SCAN": 11.0, "HSE06": 13.0, "PBEsol": 7.0}, {"member": "a charge of −1", "note": "It's at 4e (0.4295, 0.1655, 0.6568). In r²SCAN the guest has moved 0.8 Å off the site of the O that it replaces, so it isn't a plain substitution.", "r²SCAN": 15.0, "HSE06": 13.0, "PBEsol": 11.0}], "agreement": {"margin": 2.0, "all methods": {"on_each_member's_sign": {"agree": 3, "disagree": 0}, "on_each_pair's_order": {"agree": 2, "disagree": 0, "too_close_to_tell": 1}}, "HSE06 against r²SCAN": {"on_each_member's_sign": {"agree": 3, "disagree": 0}, "on_each_pair's_order": {"agree": 2, "disagree": 0, "too_close_to_tell": 1}, "mean_difference": 2.67, "mean_absolute_difference_as_percent_of_the_mean_size": 6.3, "mean_absolute_difference_in_changes_between_members_as_percent_of_their_mean_size": 6.6}, "PBEsol against r²SCAN": {"on_each_member's_sign": {"agree": 3, "disagree": 0}, "on_each_pair's_order": {"agree": 3, "disagree": 0}, "mean_difference": -7.0, "mean_absolute_difference_as_percent_of_the_mean_size": 11.1, "mean_absolute_difference_in_changes_between_members_as_percent_of_their_mean_size": 5.9}}}]}